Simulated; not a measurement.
{"formula": "ScVAu4", "space_group": "P4/mmm", "property": "relaxed structure and formation energy", "method": {"name": "r²SCAN", "program": "our DFT code", "known_error": "On magnetic metals in our tests, it missed measured formation enthalpies by 0.08 eV per atom and volumes by 2% on average. Its competing phases and elements may have used any of our builds. Put on one zero, their energies agreed within 0.13 meV per atom in nine of ten, but about one magnetic run in fifty ended in another state."}, "notes": ["A learned potential took the relaxation's first steps, and DFT finished it. No distortion of lower symmetry was looked for, except any that an order of spins or orbitals brings, so the crystal may be unstable against one.", "The values with spin–orbit coupling rest on a further run, with no atom moved and the spins started along c. All the others leave it out. In our tests on six compounds, our DFT code and VASP differed by 0.01 eV per atom on average in the coupling's effect on the formation energy.", "The hull is built from a list of measured and predicted phases of these elements, in the same method. Most of those were relaxed by a learned potential and then loosely by DFT, which in a few left the potential's cell as it was.", "In our tests the cohesive energies of 22 transition metals missed by 0.4 eV per atom on average, and a compound carries its elements' errors in proportion.", "The states at the Fermi level are averaged over about 0.1 eV.", "A label such as Au1 counts that element's sites, in the structure's order.", "The formation energy is relative to hcp Sc (ferromagnetic in r²SCAN, unlike the real metal; the moments lower that metal by about 40 meV per Sc atom), bcc V and fcc Au.", "Our list of phases has no other structure of this formula, so none was compared.", "r²SCAN can give a metal moments that are too large, or that the real one lacks, and can choose the wrong order."], "caution": "Some of these results are doubtful; see the notes after them.", "values": {"formation_energy_eV_per_atom": -0.518, "energy_above_hull_meV_per_atom": 2, "cohesive_energy_eV_per_atom": 4.25, "band_gap_eV": 0.0, "states_at_fermi_level_per_eV_per_atom": 0.23, "unenhanced_sommerfeld_coefficient_mJ_per_K2_per_mol_of_atoms": 0.55, "density_g_per_cm3": 13.99, "volume_Å3_per_atom": 17.48, "magnetic_order": "antiferromagnetic", "kind_of_order_is_decided_in_this_method": true, "net_moment_μB_per_formula_unit": 0.0, "formation_energy_with_spin_orbit_eV_per_atom": -0.541, "band_gap_with_spin_orbit_eV": 0.0, "states_at_fermi_level_with_spin_orbit_per_eV_per_atom": 0.23, "dimensions_of_bonding": 3, "is_polar": false, "nearest_neighbours_Å": {"Au–Au": 2.75, "V–Au": 2.82, "Sc–Au": 2.86}, "neighbours": {"Sc": "10 Au (8 at 2.86 and 2 at 2.94 Å) and 4 Sc at 3.49 Å", "V": "10 Au (8 at 2.82 and 2 at 2.86 Å)", "Au1": "5 Au (1 at 2.75 and 4 at 2.88 Å), 4 V at 2.82 Å and 1 Sc at 2.94 Å", "Au2": "4 Sc at 2.86 Å, 1 V at 2.86 Å and 5 Au (4 at 2.88 and 1 at 2.91 Å)"}, "shortest_distances_of_other_pairs_Å": {"V–V": 3.49}, "lowest_mixture_of_other_formulas": [{"formula": "ScAu2", "space_group": "I4/mmm", "share_of_atoms": 0.5, "formation_energy_eV_per_atom": -0.874, "structure_is_from": "the Materials Project"}, {"formula": "VAu2", "space_group": "Immm", "share_of_atoms": 0.5, "formation_energy_eV_per_atom": -0.168, "structure_is_from": "the Materials Project"}], "energy_above_that_mixture_meV_per_atom": 2}, "structure": {"cell": {"a": 3.486, "c": 8.632}, "sites": [["Sc", "1a", 0, 0, 0], ["V", "1d", 0.5, 0.5, 0.5], ["Au", "2g", 0, 0, 0.3404], ["Au", "2h", 0.5, 0.5, 0.1685]], "relaxed_in": "r²SCAN", "before_relaxation": {"source": "a calculated one from the Open Quantum Materials Database", "space_group": "P4/mmm", "cell": {"a": 3.482, "c": 8.668}, "sites": [["Sc", "1a", 0, 0, 0], ["V", "1d", 0.5, 0.5, 0.5], ["Au", "2g", 0, 0, 0.3419], ["Au", "2h", 0.5, 0.5, 0.1682]]}}, "notes_on_the_results": {"notes": ["In its magnetic order, a distortion strains the crystal by up to 1.7%, which is averaged out in the structure that is given.", "Its electrons could fill whole bands, but these overlap the next by at least 1.41 eV."]}, "run_times": {"relaxation_and_ground_state": ["The learned potential PET-OMat, first guess at the structure, which DFT may not use (6 atoms): 9 s on 4 vCPUs (AMD EPYC).", "Our DFT code, r²SCAN single point, 12 runs: from 7 s (6 atoms, 294 k-points, light settings) to 27 s (6 atoms, 784 k-points, spin-polarised) on 4 vCPUs (AMD EPYC), summing to 3.4 min.", "Our DFT code, r²SCAN single point, 2 runs (spin-polarised): 21 s (24 atoms, 72 k-points, light settings) and 21 s (12 atoms, 400 k-points) on 16 vCPUs (AMD EPYC).", "Our DFT code, r²SCAN relaxation, 4 runs (spin-polarised): from 7 s (6 atoms, 384 k-points, 5 steps) to 39 s (12 atoms, 400 k-points, 5 steps) on 16 vCPUs (AMD EPYC), summing to 85 s.", "Our DFT code, r²SCAN single point with band energies (12 atoms, 400 k-points, bands at 187 k-points, spin-polarised): 43 s on 16 vCPUs (AMD EPYC).", "Our DFT code, r²SCAN single point with density of states (12 atoms, 96 k-points, 768-point k-mesh for the density of states, spin-polarised): 22 s on 16 vCPUs (AMD EPYC).", "Our DFT code, r²SCAN+SOC single point with density of states (12 atoms, 96 k-points, 768-point k-mesh for the density of states): 68 s on 16 vCPUs (AMD EPYC).", "Together these used 84 vCPU-minutes."]}}